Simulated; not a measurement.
{"reaction": "Y(MeCp)3 + H2O → Y(MeCp)2(OH) + MeCpH", "what": "Exchange of MeCp in tris(methylcyclopentadienyl)yttrium with H2O, in the gas", "ligands": {"MeCp": "methylcyclopentadienyl", "OH": "hydroxo"}, "about": "Each species is calculated as one uncharged molecule in vacuum, in its lowest form found, whatever its form in a real solid, liquid or vapour. Molecules are chosen to fill series, and some have never been made.", "series": ["Exchange of X in YX3 with H2O, in the gas", "Exchange of MeCp in Y(MeCp)3 with a co-reactant, in the gas"], "method": {"program": "The DFT code, in Gaussian basis sets, with all electrons and scalar relativity (X2C).", "structures": "Shapes, conformers and spins were searched with the learned potential OrbMol-v2. The lowest few of each spin were then relaxed in PBE0-D3(BJ), which also gave the harmonic vibrations. That used x2c-TZVPPall on C and H, and the energies' basis on other atoms.", "energies": "Single points on those structures, each with a search for lower electronic states, in x2c-TZVPPall (quadruple zeta from K on) with added diffuse functions, and with no counterpoise correction. Open shells are unrestricted, and so is a singlet where that lowers it. Each species has the spin that is lowest in ωB97M-V, which is the main method. ωB97M(2) is a double hybrid.", "CCSD(T)": "On restricted Hartree–Fock orbitals, in x2c-TZVPPall, plus MP2's change on going to x2c-QZVPPall with added diffuse functions. Hf to Hg instead have cc-pwCVTZ-PP and cc-pwCVQZ-PP, with core potentials. The valence is correlated, with any shells just under it, and the rest is frozen. It isn't extrapolated to a complete basis.", "thermal_terms": "An ideal gas at 1 bar, of rigid rotors with PBE0-D3(BJ)'s unscaled harmonic vibrations. The entropy of modes under about 100 cm⁻¹ is damped by Grimme's formula. Only one conformer counts, so entropies and free energies of floppy molecules are rough. All the methods share these terms, and the spin–orbit shift.", "charges_and_bond_orders": "Intrinsic charges and spin populations come from the DFT code's own form of intrinsic atomic orbitals, and bond orders are Wiberg–Mayer indices in similar orbitals.", "spin_orbit_coupling": "Its shift is that of self-consistent two-component PBE0, in a triple-zeta basis with spin–orbit core potentials on heavy atoms. A light degenerate radical has its first-order lowering instead, and a free F, Cl or Br atom has its hydride's shift plus that lowering (an atom's from the DFT code's built-in PBE atom)."}, "check_against_measurements": "This reaction counts as unchecked, as the check had too few cases like it. On 30 measured exchange enthalpies (nearly all the mean, per ligand, of replacing all of a centre's halides, methyls or hydrides with HF or water), ωB97M-V is off by a mean of 5 kJ/mol (11%), and passes the marks that were set beforehand.", "check_of_the_search": "Of 139 random reactions that were searched again, with 2.5 times the effort and other random starts, 0 of 263 species and 2 of 32 saddles came out over 4 kJ/mol lower. The largest fall in a barrier was 41 kJ/mol (13%). The reaction enthalpies moved by a mean of 0.1 kJ/mol (0.04%). That leaves out 1 whose repeat hadn't ended.", "products_less_reactants": {"enthalpy_at_298_K_kJ_per_mol": {"ωB97M-V": 17.6, "PBE0-D3(BJ)": 19.1, "r²SCAN-D4": 10.2, "ωB97M(2)": 20.4, "CCSD(T)": 18.8}, "agreement": "The 5 values agree on its sign. They span 10 kJ/mol, or 58% of ωB97M-V's.", "its_parts_kJ_per_mol": {"ωB97M-V electronic energy": 22.1, "spin–orbit shift": 0.0, "PBE0-D3(BJ) zero-point energy": -2.3, "heating to 298 K": -2.2}, "PBE0-D3(BJ)_entropy_at_298_K_J_per_mol_K": 71, "ωB97M-V_Gibbs_energy_at_1_bar_kJ_per_mol": {"298 K": -4, "500 K": -18, "700 K": -33}, "D3(BJ)_dispersion's_part_of_PBE0's_value_kJ_per_mol": 26.4}, "barrier": {"path": "One step, in the reactant's spin, in which one molecule of the co-reactant binds to the centre, and passes a hydrogen to the leaving ligand's donor atom. No other mechanism was searched, and one may be faster. Any complex of the two reactants isn't calculated here. Where a Lewis acid meets a base such as NH3 or H2O, the barrier from their complex can be higher by 100 kJ/mol or more.", "search": "It's the lowest found in 32 tries with the learned potential OrbMol-v2, refined in PBE0-D3(BJ). It was followed downhill to both sides in PBE0-D3(BJ) too.", "check_against_measurements": "This kind of step is unchecked, as the check had no such case. A check on 9 measured activation energies (of β-hydride elimination from alkyls of B, Al and Ga, and of the decay of SiH4, Si2H6 and GeH4) missed its marks, as only 5 gave a saddle in PBE0. With ωB97M-V added for such saddles, 9 of the same cases give one, and ωB97M-V is off by a mean of 10 kJ/mol (6.3%), and most on Si2H6, whose saddle lies under its products. Its changes between like molecules are 83% off, and too few are clear for a verdict.", "notes": ["In enthalpy the saddle lies below the separate products, so parting those takes more than this barrier."], "from_the_separate_reactants_to_the_saddle_without_tunnelling": {"enthalpy_at_298_K_kJ_per_mol": {"ωB97M-V": 10.3, "PBE0-D3(BJ)": 1.3, "r²SCAN-D4": -13.6, "ωB97M(2)": 13.3}, "agreement": "The 4 values disagree on its sign. They span 27 kJ/mol, or 262% of ωB97M-V's.", "its_parts_kJ_per_mol": {"ωB97M-V electronic energy": 22.3, "spin–orbit shift": 0.0, "PBE0-D3(BJ) zero-point energy": -8.0, "heating to 298 K": -4.0}, "PBE0-D3(BJ)_entropy_at_298_K_J_per_mol_K": -137, "ωB97M-V_Gibbs_energy_at_1_bar_kJ_per_mol": {"298 K": 51, "500 K": 80, "700 K": 109}, "D3(BJ)_dispersion's_part_of_PBE0's_value_kJ_per_mol": -7.9}, "saddle_in_PBE0-D3(BJ)": {"imaginary_wavenumber_cm⁻¹": 1039, "breaking": [{"bond": "O–H", "length_Å": 1.334, "order": 0.33}, {"bond": "Y–C", "length_Å": 3.59, "order": 0.0}], "forming": [{"bond": "C–H", "length_Å": 1.324, "order": 0.45}, {"bond": "Y–O", "length_Å": 2.211, "order": 0.53}], "moving_hydrogen's_intrinsic_charge_e": 0.3, "centre's_intrinsic_charge_e": 1.29, "atoms_Å": "Y 0.000 0.000 0.000; C -1.396 -0.507 -2.199; C -1.676 0.838 -1.867; C -3.003 1.397 -1.469; C -0.482 1.568 -2.048; C 0.526 0.682 -2.481; C -0.045 -0.602 -2.581; H -2.103 -1.323 -2.159; H -3.548 1.771 -2.340; H -3.634 0.642 -0.997; H -2.899 2.230 -0.771; H -0.368 2.630 -1.891; H 1.546 0.948 -2.719; H 0.465 -1.501 -2.895; C 0.309 2.406 1.008; C -0.070 1.613 2.114; C -1.331 1.736 2.903; C 0.982 0.708 2.355; C 2.009 0.951 1.416; C 1.596 2.007 0.585; H -0.280 3.208 0.586; H -1.155 2.274 3.838; H -1.740 0.755 3.150; H -2.093 2.285 2.348; H 0.988 -0.050 3.125; H 2.953 0.427 1.355; H 2.160 2.437 -0.230; C -0.620 -3.390 1.006; C 0.315 -3.026 2.053; C 0.043 -3.133 3.511; C 1.405 -2.443 1.457; C 1.236 -2.487 0.029; C 0.044 -3.129 -0.247; H -1.377 -4.157 1.127; H 0.901 -2.799 4.096; H -0.817 -2.518 3.794; H -0.186 -4.160 3.804; H 2.250 -2.014 1.975; H 1.968 -2.169 -0.707; H -0.358 -3.342 -1.226; O -1.703 -0.979 1.016; H -1.284 -2.245 1.046; H -2.602 -0.990 0.690"}}, "rates": {"method": "Transition-state theory for this one path, with no tunnelling or recrossing, for a free precursor molecule in 100 Pa of the co-reactant. It's capped where the step or its reverse would outrun the collisions of hard spheres 5 Å across. Where the two bind by over about 90 kJ/mol, most of the precursor can be held as their complex, and reacts more slowly than this. It's the forward rate alone, in the high-pressure limit, so a small molecule at a reactor's pressure can be far slower, and a surface far faster. The rates aren't checked against measurements, and an error of 10 kJ/mol changes one 8-fold at 300 °C. The methods share their entropies, whose error can be tenfold too, and isn't in the spread.", "200 °C": {"log10_of_the_rate_per_s": {"ωB97M-V": 1.6, "PBE0-D3(BJ)": 2.5, "r²SCAN-D4": 4.2, "ωB97M(2)": 1.2}, "spread_across_methods_in_powers_of_ten": 3.0, "in_ωB97M-V": {"set_by": "the saddle", "ΔH_kJ_per_mol": 11, "log10_of_the_prefactor_of_exp(−ΔH/RT)_per_s": 2.8}}, "300 °C": {"log10_of_the_rate_per_s": {"ωB97M-V": 1.8, "PBE0-D3(BJ)": 2.6, "r²SCAN-D4": 4.0, "ωB97M(2)": 1.5}, "spread_across_methods_in_powers_of_ten": 2.5, "in_ωB97M-V": {"set_by": "the saddle", "ΔH_kJ_per_mol": 12, "log10_of_the_prefactor_of_exp(−ΔH/RT)_per_s": 2.9}}, "400 °C": {"log10_of_the_rate_per_s": {"ωB97M-V": 2.0, "PBE0-D3(BJ)": 2.7, "r²SCAN-D4": 3.8, "ωB97M(2)": 1.7}, "spread_across_methods_in_powers_of_ten": 2.1, "in_ωB97M-V": {"set_by": "the saddle", "ΔH_kJ_per_mol": 13, "log10_of_the_prefactor_of_exp(−ΔH/RT)_per_s": 3.0}}}, "species": [{"species": "Y(MeCp)3", "name": "tris(methylcyclopentadienyl)yttrium", "formula": "C18H21Y", "spin": "singlet", "starts_relaxed": {"by the learned potential": 40, "by DFT, until clearly higher": 2}, "in_PBE0-D3(BJ)": {"bonds_to_the_centre": [{"ligand": "MeCp", "count": 3, "binds": "by 5 of its 5 possible donor atoms", "distances_Å": {"Y–C": [2.645, 2.647, 2.667, 2.686, 2.708]}, "sum_of_those_bonds'_orders": 0.99, "ligand's_intrinsic_charge_e": -0.41}], "angles_degrees": {"MeCp–Y–MeCp": [120]}, "centre's_charge_e": {"intrinsic": 1.24, "Bader": 1.94}, "dipole_moment_D": 0.79, "highest_filled_level_eV": -5.45, "orbital_gap_eV": 4.28, "zero_point_energy_kJ_per_mol": 877.7, "entropy_at_298_K_J_per_mol_K": 585, "strongest_harmonic_infrared_bands_[cm⁻¹,km/mol]": [[280, 55], [333, 57], [786, 392], [861, 124], [3039, 102]], "atoms_Å": "Y 0.000 0.000 0.000; C -1.620 -0.413 -2.130; C -2.327 0.443 -1.265; C -3.621 0.150 -0.578; C -1.631 1.676 -1.240; C -0.500 1.570 -2.069; C -0.484 0.266 -2.609; H -1.893 -1.430 -2.364; H -4.471 0.452 -1.196; H -3.736 -0.916 -0.372; H -3.708 0.687 0.369; H -1.938 2.552 -0.689; H 0.225 2.345 -2.260; H 0.248 -0.128 -3.300; C 0.641 2.527 0.742; C 0.011 1.941 1.856; C -1.269 2.378 2.492; C 0.866 0.915 2.326; C 2.001 0.863 1.497; C 1.853 1.853 0.503; H 0.244 3.341 0.156; H -1.085 3.117 3.276; H -1.796 1.542 2.958; H -1.943 2.838 1.767; H 0.678 0.295 3.191; H 2.837 0.187 1.602; H 2.562 2.081 -0.280; C -0.942 -2.471 0.134; C -0.560 -2.180 1.466; C -1.477 -2.079 2.642; C 0.845 -2.101 1.486; C 1.327 -2.307 0.180; C 0.217 -2.554 -0.657; H -1.957 -2.623 -0.203; H -1.059 -1.447 3.427; H -2.451 -1.669 2.362; H -1.660 -3.063 3.083; H 1.447 -1.893 2.357; H 2.365 -2.316 -0.120; H 0.255 -2.768 -1.714"}}, {"species": "H2O", "name": "water", "formula": "H2O", "smiles": "O", "spin": "singlet"}, {"species": "Y(MeCp)2(OH)", "name": "hydroxobis(methylcyclopentadienyl)yttrium", "formula": "C12H15OY", "spin": "singlet", "starts_relaxed": {"by the learned potential": 32, "by DFT, until clearly higher": 3}, "in_PBE0-D3(BJ)": {"bonds_to_the_centre": [{"ligand": "MeCp", "count": 2, "binds": "by 5 of its 5 possible donor atoms", "distances_Å": {"Y–C": [2.629, 2.63, 2.632, 2.642, 2.655]}, "sum_of_those_bonds'_orders": 0.97, "ligand's_intrinsic_charge_e": -0.43}, {"ligand": "OH", "count": 1, "distances_Å": {"Y–O": 2.025}, "bond_order": 0.95, "relaxed_force_constant_N_per_m": 282, "ligand's_intrinsic_charge_e": -0.45}], "angles_degrees": {"MeCp–Y–MeCp": [132], "MeCp–Y–O": [114]}, "centre's_charge_e": {"intrinsic": 1.31, "Bader": 2.05}, "dipole_moment_D": 0.62, "highest_filled_level_eV": -6.03, "orbital_gap_eV": 4.9, "zero_point_energy_kJ_per_mol": 615.4, "entropy_at_298_K_J_per_mol_K": 532, "strongest_harmonic_infrared_bands_[cm⁻¹,km/mol]": [[191, 109], [385, 95], [584, 129], [779, 202], [4013, 94]], "atoms_Å": "Y 0.000 0.000 0.000; C 1.422 1.641 -1.482; C 1.076 0.590 -2.354; C 0.199 0.688 -3.557; C 1.742 -0.568 -1.890; C 2.520 -0.223 -0.761; C 2.315 1.143 -0.502; H 1.075 2.662 -1.566; H 0.752 1.085 -4.413; H -0.192 -0.290 -3.844; H -0.653 1.344 -3.374; H 1.699 -1.543 -2.358; H 3.150 -0.892 -0.194; H 2.774 1.716 0.291; C -0.767 -1.811 1.747; C -1.273 -0.597 2.253; C -2.711 -0.232 2.411; C -0.159 0.194 2.619; C 1.022 -0.542 2.371; C 0.648 -1.781 1.824; H -1.367 -2.635 1.385; H -3.117 -0.638 3.342; H -2.846 0.850 2.436; H -3.310 -0.621 1.586; H -0.212 1.180 3.062; H 2.031 -0.208 2.561; H 1.318 -2.576 1.530; O -1.808 0.418 -0.810; H -2.673 0.606 -1.156"}}, {"species": "MeCpH", "name": "1-methylcyclopentadiene", "formula": "C6H8", "smiles": "CC1=CC=CC1", "spin": "singlet"}], "run_times": ["search over shapes, conformers and spins, with the learned potential OrbMol-v2, 4 runs (3 to 40 atoms): 13 to 248 s each on 4 vCPUs (AMD EPYC, Intel Xeon).", "PBE0-D3(BJ) relaxations and vibrations, in the DFT code, 2 runs (29 to 40 atoms): 415 to 605 s each on 16 vCPUs (AMD EPYC).", "single points in four functionals, with PBE0's charges and bond orders, in the DFT code, 3 runs (29 to 43 atoms): 130 to 346 s each on 16 vCPUs (AMD EPYC).", "PBE0-D3(BJ) relaxations and vibrations, in the DFT code, 2 runs (3 to 14 atoms): 7 to 38 s each on 4 vCPUs (AMD EPYC).", "single points in four functionals, with PBE0's charges and bond orders, in the DFT code, 2 runs (3 to 14 atoms): 13 to 54 s each on 4 vCPUs (AMD EPYC).", "PBE0 single points without and with spin–orbit coupling, in the DFT code, 2 runs (40 to 43 atoms): 23 to 31 s each on 16 vCPUs (AMD EPYC).", "CCSD(T) in a triple-zeta basis, and MP2 in a quadruple-zeta one, in the DFT code, 2 runs (29 to 40 atoms): 72 to 215 s each on one H200.", "PBE0 single points without and with spin–orbit coupling, in the DFT code, 2 runs (3 to 14 atoms): 3 to 6 s each on 4 vCPUs (AMD EPYC).", "CCSD(T) in a triple-zeta basis, and MP2 in a quadruple-zeta one, in the DFT code (3 atoms): 3 s on 4 vCPUs (AMD EPYC).", "PBE0 single points without and with spin–orbit coupling, in the DFT code (29 atoms): 22 s on 8 vCPUs (AMD EPYC).", "CCSD(T) in a triple-zeta basis, and MP2 in a quadruple-zeta one, in the DFT code (14 atoms): 27 s on 16 vCPUs (AMD EPYC).", "search for the saddle point, with the learned potential OrbMol-v2 (43 atoms): 1,935 s on 4 vCPUs (AMD EPYC).", "PBE0-D3(BJ) saddle search and vibrations, in the DFT code (43 atoms): 1,237 s on 16 vCPUs (AMD EPYC)."]}